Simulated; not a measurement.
{"formula": "SrAgBiS3", "space_group": "P2_1/m", "property": "large polarons", "method": {"name": "r²SCAN+rVV10, by Fröhlich's model and Feynman's solution of it, from the band masses, the Born charges and the vibrations at Γ, with the response to a field in r²SCAN", "program": "dft", "known_error": "In our tests on six simple semiconductors and halides, the electrons' coupling lay within 20% of the value that follows from measurements in five (listed by Devreese, arXiv:cond-mat/0004497) and was half of it in CuCl (whose measured phonon we took from memory), and holes, edges of d or f bands and compounds of Pb, Bi or Po weren't tested."}, "notes": ["Spin–orbit coupling is left out. Where an edge is made of the levels of Bi, other than s levels, it can change that carrier's mass severalfold, and the other values change with the mass.", "Masses are in electron masses, at the polar phonons' energy from each band edge, and α is the Fröhlich coupling. The model leaves out short-range forces, which can trap a carrier whatever its α.", "Here k is in the reciprocal vectors of the cell that is given.", "The remaining notes are on the crystal's structure and ground state.", "r²SCAN+rVV10 puts Cu's and Ag's filled d levels too high, so such a compound's gap is typically 0.6 to 1.1 eV too narrow, and can close.", "With spin–orbit coupling a gap in r²SCAN+rVV10 is usually too narrow, so it needn't be nearer the real one than the gap without."], "caution": "Some of these results are doubtful; see the notes after them.", "structure": {"cell": {"a": 8.283, "b": 4.062, "c": 8.935, "beta": 103.72}, "sites": [["Ag", "2e", 0.0939, 0.25, 0.0869], ["Sr", "2e", 0.193, 0.25, 0.7397], ["Bi", "2e", 0.6734, 0.25, 0.6624], ["S", "2e", 0.0985, 0.25, 0.3774], ["S", "2e", 0.5682, 0.25, 0.3445], ["S", "2e", 0.7528, 0.25, 0.9973]], "relaxed_in": "r²SCAN+rVV10", "starting_structure": "a calculated one from the Alexandria database"}, "values": {"electron_frohlich_coupling": 1.73, "electron_polaron_binding_meV": 50, "electron_polaron_mass_m_e": 0.61, "hole_frohlich_coupling": 3.59, "hole_polaron_binding_meV": 106, "hole_polaron_mass_m_e": null, "mean_longitudinal_polar_phonon_meV": 28}, "ground_state": {"method": "r²SCAN+rVV10", "program": "dft", "energy_above_hull_meV_per_atom": 41, "magnetic_order": "none"}, "notes_on_the_results": {"notes": ["ε∞ is 7.45 and ε₀ is 37.5, and 1/ε∞ − 1/ε₀, as a mean over directions, is 0.105. The longitudinal polar modes that screen most lie between 19 and 34 meV.", "Electrons, at the zone-boundary point k = (0.5, 0, −0.5): the conductivity mass is 0.37, and α uses ⟨√m⟩² = 0.55. Summed over the polar modes, α is 1.73, and with a mean phonon of 28 meV the length √(ħ/2mω) is 15.7 Å. The polaron is bound by 49.7 meV, and its mass is 0.61. With the band's anisotropy, the coupling adds to the polaron's mass, to first order, as α = 2.51 would in a round band. By direction and band, the masses run from about 0.17 to 7.0 or more, so one mass stands for them only roughly.", "Holes, at the zone-boundary point k = (0, 0, 0.5): the conductivity mass is 1.3, and α uses ⟨√m⟩² = 2.4. Summed over the polar modes, α is 3.59, and with a mean phonon of 28 meV the length √(ħ/2mω) is 7.5 Å. The polaron is bound by 106 meV, and its mass is 5.2. With the band's anisotropy, the coupling adds to the polaron's mass, to first order, as α = 5.93 would in a round band. By direction and band, the masses run from about 0.52 to 40 or more, so one mass stands for them only roughly. The polaron's mass counts as no value, since at so strong a coupling it rises steeply with any error in α, and the carrier may trap itself. The conductivity mass and the polaron's mass are unsure, since they depend on how the band is interpolated and averaged between the calculated directions.", "Each band within 0.12 eV of an edge is calculated out to 0.4 Å⁻¹ from it, and interpolated smoothly between the calculated directions. The conductivity mass is from the carriers' mean squared speed in those bands, by Boltzmann's weights. Their kT is set to two fifths of the phonons' energy, so that a parabolic band's current would be carried at that energy.", "For the coupling and the range of masses, a band is taken as a parabola in each direction, which understates α and the polaron's mass where it flattens further out. Where it doesn't reach the phonons' energy, the parabola is fitted where it comes nearest to that, and is rough. In the coupling, a split-off band counts by its Boltzmann factor at 300 K, or is left out if it's over 0.04 eV away and flat in some direction. A polaron's mass is the conductivity mass times the factor that Feynman's whole solution gives for the ellipsoid that best fits its band.", "With so narrow a calculated gap, ε∞ and a light band's mass can be far off, and the polarons' values with them."]}, "run_times": {"this_property": ["r²SCAN+rVV10 finite-difference Γ-point phonons with their ground state (12 atoms, 48 k-points): 39 s on 16 vCPUs (AMD EPYC).", "r²SCAN DFPT permittivity and Born charges with their ground state (12 atoms, 48 k-points, further k-points of its own for the field's response): 19 s on 16 vCPUs (AMD EPYC).", "r²SCAN+rVV10 single point with band energies, 2 runs (12 atoms, 36 k-points, bands at 105 k-points): 10 s each on 16 vCPUs (Intel Xeon).", "r²SCAN+rVV10 single point with band energies (12 atoms, 36 k-points, bands at 169 k-points): 82 s on 4 vCPUs (Intel Xeon).", "Together these used 26 vCPU-minutes."]}}